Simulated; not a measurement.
{"formula": "BaAgTeF", "space_group": "P4/nmm", "property": "point defect", "of": {"defect": "N on Te's site"}, "method": {"name": "r²SCAN+rVV10 supercell at one k-point, searched from several starting structures in PBEsol, corrected for its size, and set against HSE06's band edges", "program": "VASP 6.6.1, with our DFT code for the band edges and the permittivity, and pydefect 0.10.1 for the correction", "known_error": "Twenty-four acceptors' levels were 0.26 eV from measured ones on average, and mostly too deep; formation energies were 0.5 eV off for Schottky and Frenkel pairs, nearly all in halides, and a like calculation of neutral oxygen vacancies was 0.8 eV off."}, "notes": ["Charges from +1 to −1 were calculated, in a supercell of 48 atoms whose images lie 10.1 Å apart. There, at one mean-value k-point, away from Γ, VASP relaxed 13 defect structures with PBEsol, and then, with r²SCAN+rVV10, the best at each charge that the defect held. A relaxation stops, often at its first step in the second functional, once it is predicted to gain under 4 meV more in the first or 8 meV in the second, and that gain is counted. One that runs out of steps may have up to 50 meV left. The size correction (after Kumagai and Oba) uses a static permittivity of 12.3 to 13.2 by axis.", "F₂ and N₂ are taken as no richer than at 1000 K and 1 bar, and all else is at 0 K.", "Each charge's spin was chosen at a k-point that splits degenerate levels, and in PBEsol unless another came close there, so a higher one may be the true one. Only the nearest neighbours are listed, so longer bonds may be left out. HSE06 often makes so wide a gap too narrow, by a few tenths of an eV or, in the widest, by over 2 eV, so levels may lie further from one edge or both than is given, and one just inside the true gap may be missed. The edges' error also passes into the formation energies of charged states, and of those with a shallow or localised carrier.", "The remaining notes are on the crystal's structure and ground state.", "r²SCAN+rVV10 puts Cu's and Ag's filled d levels too high, so such a compound's gap is typically 0.6 to 1.1 eV too narrow, and can close.", "With spin–orbit coupling a gap in r²SCAN+rVV10 is usually too narrow, so it needn't be nearer the real one than the gap without."], "caution": "Some of these results are doubtful; see the notes after them.", "structure": {"origin_choice": 2, "cell": {"a": 4.529, "c": 9.544}, "sites": [["Ag", "2a", 0.75, 0.25, 0], ["Ba", "2c", 0.25, 0.25, 0.3538], ["Te", "2c", 0.25, 0.25, 0.8129], ["F", "2b", 0.75, 0.25, 0.5]], "relaxed_in": "r²SCAN+rVV10", "starting_structure": "a calculated one from the Materials Project"}, "values": {"host_band_gap_eV": 2.52, "stable_charges": [0, -1], "further_charges_may_be_stable": true, "transition_levels": [{"charges": "0/-1", "above_valence_band_eV": 0.82, "below_conduction_band_eV": 1.7}], "formation_energy_with_fermi_level_at_valence_band_top_eV": {"0": 4.69, "-1": 5.51}, "formation_energy_with_fermi_level_in_mid_gap_eV": 4.25, "growth_for_these_energies": {"favours_the_defect": "most", "chemical_potentials_from_elements_at_0_K_eV": {"N": -1.03, "Te": -0.71}, "in_equilibrium_with": ["elemental Ag", "N₂ gas at 1000 K and 1 bar", "solid Ba₂TeF₂ from Alexandria"]}, "unpaired_electrons": {"0": 1, "-1": 0}, "capture_of_a_carrier": {"charge_before": 0, "captures": "electron", "zero_phonon_line_eV": 1.7, "relaxation_energy_eV": 0.49, "mean_phonon_energy_meV": 13, "huang_rhys_factor": 37.8, "classical_barrier_to_nonradiative_capture_eV": 0.75, "emission_peak_if_radiative_eV": 1.21, "emission_width_at_300_K_eV": 0.38}}, "ground_state": {"method": "r²SCAN+rVV10", "program": "our DFT code", "energy_above_hull_meV_per_atom": 0, "magnetic_order": "none"}, "notes_on_the_results": {"notes": ["Aligned by the mean electrostatic potential, HSE06's valence-band top lies 0.31 eV below r²SCAN+rVV10's, and its conduction-band bottom 0.16 eV above r²SCAN+rVV10's, whose gap is 2.05 eV with the supercell's settings. These values leave out spin–orbit coupling, which narrows the ground state's gap by 0.20 eV. Unless it is said below, a deep level stays put while those edges move, so its depth changes by that edge's shift.", "At a charge of −1, it has 3 Ag at 2.06 to 2.93 Å and 2 Ba at 2.77 to 2.85 Å, where Te had 4 Ag at 2.88 Å and 4 Ba at 3.58 Å (of which 1 Ag is now 3.25 Å away and 2 Ba are now 3.87 to 4.02 Å away), and lies 0.7 Å off the site, and one Ag atom has moved 1.5 Å towards the defect's site. At a charge of 0, with one unpaired electron and 80% of the atoms' spin on one N, it has 2 Ag at 2.20 Å and 4 Ba at 3.11 to 3.66 Å, where Te had 4 Ag at 2.88 Å and 4 Ba at 3.58 Å (of which 2 Ag are now 3.12 to 3.31 Å away), and lies 0.3 Å off the site, and 2 Ag atoms have moved 0.7 to 1.0 Å towards the defect's site. At a charge of +1, with two unpaired electrons and 51% of the atoms' spin on one N, it has 4 Ag at 2.20 to 2.30 Å, where Te had 4 Ag at 2.88 Å and 4 Ba at 3.58 Å (of which 4 Ba are now 3.87 to 3.95 Å away), and lies 0.6 Å off the site.", "At a charge of 0 the defect can capture an electron from the conduction-band bottom, which frees 1.70 eV. The atoms then move, by 11.2 amu^½ Å in mass-weighted distance, and give 0.49 eV to phonons, so the emission peaks at 1.21 eV. Of that relaxation, 0.18 eV is the correction for the cell's size, mostly for the ions' polarisation beyond it. The motion and its forces are only those within the cell. By the forces that set off that motion, the phonons' mean energy is 13 meV, and so the Huang–Rhys factor is 38. That makes the band 0.19 eV wide at half its height in the cold, and 0.38 eV at 300 K. The two states' parabolas cross 0.75 eV up, which is the classical barrier to capture without light. Any error in HSE06's gap passes into these energies. Stiff modes rule the phonons' mean energy, so the Huang–Rhys factor is a lower bound. In our tests in GaN, this method's emission peaks were 0.15 to 0.9 eV too low.", "The energy at a charge of +1 turns on whether one of its orbitals shifts with a band edge from r²SCAN to HSE06, so neither that nor its levels are settled. Whether a charge more positive than 0 is stable isn't known, since that turns on an energy that this method can't give.", "These numbers aren't settled, and are only for information. With the Fermi level at the valence-band top, the formation energy came out at 4.65 eV at a charge of +1. Counted from the valence-band top, the runs put the level (+1/0) at 0.04 eV."]}, "run_times": {"this_property": ["Our DFT code, r²SCAN single point, 2 runs (8 atoms): 11 s (75 k-points) and 11 s (192 k-points) on 4 vCPUs (AMD EPYC).", "Our DFT code, r²SCAN single point with band energies, 2 runs (8 atoms, 75 k-points): 9 s (bands at 3 k-points) and 17 s (bands at 58 k-points) on 4 vCPUs (AMD EPYC).", "Our DFT code, HSE06 single point with band energies (8 atoms, 75 k-points, bands at 2 k-points): 44 s on 16 vCPUs (AMD EPYC).", "Our DFT code, r²SCAN single point with band energies (8 atoms, 147 k-points, bands at 4 k-points): 9 s on 4 vCPUs (AMD EPYC).", "Our DFT code, r²SCAN DFPT Γ-point phonons, permittivity and Born charges with their ground state (8 atoms, 72 k-points, further k-points of its own for the field's response): 36 s on 16 vCPUs (AMD EPYC).", "pydefect, finite-size charge corrections, 13 runs: 2 to 3 s each on 4 vCPUs, summing to 29 s.", "Its runs, timed or not, include those on the perfect crystal, and any on an element, but not those behind its hull of competing phases."]}}